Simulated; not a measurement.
{"formula": "PuOBr", "space_group": "P4/nmm", "property": "band gap", "method": {"name": "HSE06, without phonons or spin–orbit coupling", "program": "dft", "known_error": "We have no test on such magnets, and in our tests on four magnetic dioxides of actinides HSE06 missed the measured gap by 0.3 eV on average."}, "notes": ["HSE06 with spin–orbit coupling isn't set up here for magnets.", "Spin–orbit coupling, which is left out, splits a partly filled f shell, and may change this gap markedly.", "Coordinates of k are in the reciprocal axes of the conventional cell.", "The remaining notes are on the crystal's structure and ground state.", "A partly filled 5f shell has several states in r²SCAN, and a calculation can end in one that is up to 0.1 eV per atom above the lowest, with another gap and another ranking of the magnetic orders.", "r²SCAN puts the filled 5f levels of plutonium too high and the empty ones too low, so the real gap may be much wider than r²SCAN's, as it was by 1.5 to 2 eV in our tests of three dioxides.", "The ground state's two gaps alone don't show whether spin–orbit coupling has inverted the bands.", "r²SCAN can choose the wrong magnetic order, or give one to a crystal that really has none."], "caution": "The crystal's structure or ground state is in some doubt; see the notes after the results.", "values": {"band_gap_eV": 2.85, "gap_type": "direct", "valence_top_at": "Γ", "conduction_bottom_at": "Γ", "least_direct_gap_eV": 2.85, "band_gap_with_spin_orbit_eV": null}, "structure": {"origin_choice": 2, "cell": {"a": 3.96, "c": 8.407}, "sites": [["Pu", "2c", 0.25, 0.25, 0.1465], ["O", "2a", 0.75, 0.25, 0], ["Br", "2c", 0.25, 0.25, 0.6636]], "relaxed_in": "r²SCAN", "starting_structure": "a measured one from the Crystallography Open Database"}, "ground_state": {"method": "r²SCAN", "program": "dft", "energy_above_hull_meV_per_atom": 0, "band_gap_eV": 0.5, "band_gap_with_spin_orbit_eV": 0.31, "magnetic_order": "antiferromagnetic"}, "notes_on_the_results": {"notes": ["The valence bands are as high at a point near k = (0.19, 0.14, 0.5), to within 0.01 eV.", "The remaining notes are on the crystal's structure and ground state.", "Its volume ends 8% larger and its cell's c ends 11% longer than in the measured structure from which it began, which is beyond the usual error.", "The ground state's moments on plutonium are the spins alone, without the orbital moments that spin–orbit coupling brings. The real moments on plutonium, and their order, may be quite different, or they may vanish.", "A distortion to a lower symmetry strains the crystal by up to 0.6% and shifts atoms by up to 0.06 Å, which is averaged out in the structure that is given."]}, "run_times": {"this_property": ["HSE06 single point with band energies, 2 runs (6 atoms, 60 k-points, bands at 8 k-points, spin-polarised): 4.9 to 25 min each on 16 vCPUs (AMD EPYC).", "PBEsol+U single point, 3 runs (6 atoms, 18 k-points, spin-polarised): 9 to 22 s each on 4 vCPUs (AMD EPYC), summing to 52 s.", "PBEsol+U search for the lowest filling of the orbitals (6 atoms, 18 k-points, spin-polarised, light settings): 87 s on 4 vCPUs (AMD EPYC).", "Together these used 8.1 vCPU-hours."]}}